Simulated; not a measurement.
{"formula": "Ti4Co5Ni", "space_group": "P4/mmm", "property": "relaxed structure and formation energy", "method": {"name": "r²SCAN", "program": "dft", "known_error": "On magnetic metals in our tests, it missed measured formation enthalpies by 0.08 eV per atom and volumes by 2% on average. Its competing phases and elements may have used any of our builds. Put on one zero, their energies agreed within 0.13 meV per atom in nine of ten, but about one magnetic run in fifty ended in another state."}, "notes": ["A learned potential took the relaxation's first steps, and DFT finished it. No distortion of lower symmetry was looked for, except any that an order of spins or orbitals brings, so the crystal may be unstable against one.", "The hull is built from a list of measured and predicted phases of these elements, in the same method. Most of those were relaxed by a learned potential and then loosely by DFT, which in a few left the potential's cell as it was.", "In our tests the cohesive energies of 22 transition metals missed by 0.4 eV per atom on average, and a compound carries its elements' errors in proportion.", "The states at the Fermi level are averaged over about 0.1 eV.", "A label such as Ti1 counts that element's sites, in the structure's order.", "The formation energy is relative to ω-Ti (lower in r²SCAN than its usual form), ferromagnetic fcc Co (lower in r²SCAN than its usual form) and ferromagnetic fcc Ni.", "Our list of phases has no other structure of this formula, so none was compared.", "The relaxed crystal is itself among the listed phases, one from the Materials Project.", "r²SCAN puts the magnetic metals Cr, Fe and Co too low in energy beside many of their compounds, so one that has been made can seem unstable, most of all where that element is among its competing phases. In our tests, the formation energies of CoSb, Co₂P, Zr₂Co, HfCo₂, FeGe, FeSi and Cr₃Si lay about 0.1 to 0.2 eV per atom above measured ones, but those of Pt's alloys with Cr or Fe (CrPt₃, FePt, FePt₃ and Fe₃Pt) lay about as far below.", "r²SCAN can give a metal moments that are too large, or that the real one lacks, and can choose the wrong order."], "caution": "Some of these results are doubtful; see the notes after them.", "values": {"formation_energy_eV_per_atom": -0.3, "energy_above_hull_meV_per_atom": 61, "cohesive_energy_eV_per_atom": 5.0, "band_gap_eV": 0.0, "states_at_fermi_level_per_eV_per_atom": 0.51, "unenhanced_sommerfeld_coefficient_mJ_per_K2_per_mol_of_atoms": 1.21, "density_g_per_cm3": 7.06, "volume_Å3_per_atom": 12.82, "magnetic_order": "ferrimagnetic", "kind_of_order_is_decided_in_this_method": false, "net_moment_μB_per_formula_unit": 3.43, "dimensions_of_bonding": 3, "is_polar": false, "nearest_neighbours_Å": {"Co–Ni": 2.48, "Ti–Co": 2.52}, "neighbours": {"Ti1": "8 Co (4 at 2.58 and 4 at 2.59 Å) and 6 Ti (4 at 2.99 and 2 at 3.00 Å)", "Ti2": "8 Co (4 at 2.52 and 4 at 2.60 Å), 1 Ni at 2.67 Å and 5 Ti (4 at 2.99 and 1 at 3.00 Å)", "Co1": "8 Ti at 2.59 Å and 6 Co at 2.99 Å", "Co2": "8 Ti (4 at 2.58 and 4 at 2.60 Å) and 6 Co (1 at 2.89 and 5 at 2.99 Å)", "Co3": "4 Ni at 2.48 Å, 4 Ti at 2.52 Å and 2 Co at 2.59 and 2.89 Å", "Ni": "8 Co at 2.48 Å and 2 Ti at 2.67 Å"}, "shortest_distances_of_other_pairs_Å": {"Ni–Ni": 2.99}, "lowest_mixture_of_other_formulas": [{"formula": "TiCo", "space_group": "Pm-3m", "share_of_atoms": 0.733, "formation_energy_eV_per_atom": -0.408, "structure_is_from": "the Materials Project"}, {"formula": "TiNi3", "space_group": "P6_3/mmc", "share_of_atoms": 0.133, "formation_energy_eV_per_atom": -0.465, "structure_is_from": "the Materials Project"}, {"formula": "Co", "share_of_atoms": 0.133}], "energy_above_that_mixture_meV_per_atom": 61}, "structure": {"cell": {"a": 2.989, "c": 14.341}, "sites": [["Ti", "2g", 0, 0, 0.1046], ["Ti", "2g", 0, 0, 0.314], ["Co", "1c", 0.5, 0.5, 0], ["Co", "2h", 0.5, 0.5, 0.2081], ["Co", "2h", 0.5, 0.5, 0.4095], ["Ni", "1b", 0, 0, 0.5]], "relaxed_in": "r²SCAN", "before_relaxation": {"source": "a calculated one from the Materials Project", "space_group": "P4/mmm", "cell": {"a": 3.03, "c": 13.946}, "sites": [["Ti", "2g", 0, 0, 0.1052], ["Ti", "2g", 0, 0, 0.3163], ["Co", "1c", 0.5, 0.5, 0], ["Co", "2h", 0.5, 0.5, 0.2047], ["Co", "2h", 0.5, 0.5, 0.4065], ["Ni", "1b", 0, 0, 0.5]]}}, "notes_on_the_results": {"notes": ["The magnetic order is undecided, since the lowest states are too close to rank with confidence.", "In its magnetic order, a distortion shifts atoms by up to 0.03 Å, which is averaged out in the structure that is given."]}, "run_times": {"relaxation_and_ground_state": ["The learned potential PET-OMat, first guess at the structure, which DFT may not use (10 atoms): 8 s on 4 vCPUs (AMD EPYC).", "r²SCAN single point, 2 runs (10 atoms, spin-polarised): 24 s (72 k-points) and 79 s (507 k-points, light settings) on 4 vCPUs.", "r²SCAN relaxation, 4 runs (spin-polarised): from 22 s (10 atoms, 324 k-points, 8 steps) to 43 s (20 atoms, 243 k-points, 6 steps) on 16 vCPUs, summing to 2.2 min.", "r²SCAN single point, 16 runs (10 atoms): from 12 s (507 k-points, light settings) to 99 s (676 k-points, spin-polarised) on 4 vCPUs, summing to 10 min.", "r²SCAN single point, 18 runs (20 atoms, spin-polarised): from 17 s (196 k-points, light settings) to 49 s (338 k-points) on 16 vCPUs, summing to 9.1 min.", "r²SCAN single point with band energies (10 atoms, 676 k-points, bands at 175 k-points, spin-polarised): 35 s on 16 vCPUs (AMD EPYC).", "Together these used 4.0 vCPU-hours."]}}